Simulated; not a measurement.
{"material": "amorphous Hf₈₅Mg₁₀Al₅ oxide", "family": "amorphous high-κ oxides", "design": {"base": "Hf", "second": "Al", "second_percent": 5, "third": "Mg", "third_percent": 10, "fourth": null, "fourth_percent": 0, "nitrogen": 0}, "nominal_atomic_percent": {"Al": 1.74, "Hf": 29.57, "Mg": 3.48, "O": 65.22}, "method": "One cell of this glass, which learned potentials quenched from the melt and DFT then relaxed. One cell's values scatter about the glass's. Springs kept the hot anions from pairing. So fast a quench leaves more disorder than a real glass has, and the composition may really crystallise or unmix. VASP then calculated the cells in r²SCAN+rVV10 at one k-point, without spin. A cell counts as relaxed if no force is over 0.15 eV/Å. A learned potential proposes how the ions follow a strain or a field, and directions in which it slides are pinned. That can leave one cell's modulus a fifth too high. The moduli are Voigt's averages, an upper bound. Neighbours are counted within 1.32 times the cation's usual distance to its three nearest anions, and their means are over the cations. The mean bond length averages each kind of bond's median. The formation energy is from the elements' crystals and molecules, whose runs had their own cutoff and k-meshes, with no correction. The electrons' responses are plain r²SCAN's. The spectrum is of independent electrons on a finer mesh, with the empty bands raised by HSE06's shift. Tauc's line is fitted where α is 30,000 to 200,000 per cm, and no gap is given where it ends well below the cells' lowest transitions. The index is at 633 nm, from ε∞ in a finite field, with that spectrum's dispersion.", "check_against_measurements": {"summary": "Against measurements on dense films and bulk glasses of oxides and oxynitrides, this method's mean error, and its root-mean-square error in a change, were: density 1% low and 5% (45 cases); Young's modulus 18% low and 21% (29 cases); index 1% high and 3% (34 cases); dielectric constant κ 3% low and 37% (76 cases); Tauc gap 13% low and 23% (31 cases, and 1 with no value). Over amorphous materials of all sorts, they were 1% high and 2% for 50 bond lengths, and 1% high and 13% for 53 coordination numbers. No formation energy or thermal conductivity was compared.", "properties": {"density": {"bar": "met", "least_change_taken_as_resolved": "12%"}, "Young's modulus": {"bar": "missed, with an error in a change of 21% (23% among films), against a bar of 11% and 64% for predicting no change", "least_change_taken_as_resolved": "26%"}, "refractive index": {"bar": "missed, with an error in a change of 4.1% among films, against a bar of 3.5% and 19% for predicting no change", "least_change_taken_as_resolved": "7%"}, "dielectric constant κ": {"bar": "missed, with an error in a change of 37% (45% among films), against a bar of 15% and 90% for predicting no change", "least_change_taken_as_resolved": "57%"}, "Tauc gap": {"bar": "missed, with an error in a change of 23%, against a bar of 9% and 39% for predicting no change", "least_change_taken_as_resolved": "26%"}, "mean bond length": {"bar": "missed, with an error in a change of 2.7% among films, against a bar of 2% and 22% for predicting no change", "least_change_taken_as_resolved": "4%"}, "mean coordination number": {"bar": "missed, with an error in a change of 13% (15% among films), against a bar of 10% and 69% for predicting no change", "least_change_taken_as_resolved": "17%"}}}, "atoms_in_the_cell": {"Al": 2, "Hf": 29, "Mg": 3, "O": 64}, "density_g_per_cm3": 8.898, "youngs_modulus_gpa": 152.511, "mean_coordination": 6.147, "mean_bond_length_angstrom": 2.082, "formation_energy_ev_per_atom": -3.673, "static_dielectric_constant": 18.698, "refractive_index": 2.054, "tauc_gap_ev": 5.597, "bulk_modulus_gpa": 141.873, "shear_modulus_gpa": 57.733, "electronic_dielectric_constant": 4.103, "hse06_gap_between_levels_at_gamma_ev": 5.618, "failures": [], "structure_from_the_learned_potential": {"cubic_cell_side_angstrom": 10.582, "positions_angstrom": {"Al": [[3.624, 2.858, 1.76], [3.826, 8.129, 2.976]], "Hf": [[8.582, 4.631, 5.571], [8.808, 8.118, 2.448], [0.446, 2.444, 7.534], [9.516, 0.828, 9.993], [1.169, 10.046, 1.829], [6.248, 7.885, 0.504], [7.916, 3.283, 8.426], [0.593, 0.436, 5.143], [3.356, 6.022, 0.521], [5.791, 5.583, 3.217], [5.838, 3.959, 0.242], [2.864, 3.517, 4.872], [3.894, 3.707, 8.056], [9.013, 2.131, 2.333], [3.366, 9.272, 10.323], [0.875, 6.302, 3.441], [3.84, 6.53, 5.845], [8.093, 1.48, 5.17], [9.411, 7.959, 5.617], [7.515, 9.82, 8.039], [6.193, 8.812, 5.358], [1.056, 5.689, 7.716], [4.017, 0.521, 7.092], [6.408, 6.591, 8.059], [8.396, 5.415, 0.994], [0.745, 4.334, 0.159], [1.454, 9.039, 7.664], [10.125, 7.776, 9.921], [6.151, 0.349, 1.876]], "Mg": [[5.5, 1.183, 9.588], [2.14, 1.686, 9.934], [3.693, 0.406, 4.003]], "O": [[8.381, 7.456, 0.341], [9.217, 9.532, 9.212], [2.259, 10.382, 6.251], [7.14, 6.776, 2.191], [4.693, 9.788, 2.841], [7.921, 8.41, 4.288], [3.717, 1.725, 8.818], [7.518, 10.358, 6.052], [10.457, 8.292, 3.799], [2.573, 8.481, 1.628], [6.382, 5.945, 10.22], [5.173, 7.792, 6.781], [2.16, 3.019, 0.817], [10.084, 6.119, 5.261], [7.688, 7.965, 6.836], [0.733, 0.779, 8.782], [6.922, 4.261, 2.039], [9.814, 2.761, 9.27], [9.661, 0.764, 3.783], [1.753, 3.53, 8.73], [10.248, 8.893, 1.163], [10.438, 7.393, 7.866], [5.077, 7.49, 4.272], [2.223, 7.312, 6.921], [7.79, 3.881, 10.313], [7.872, 1.157, 8.779], [7.249, 9.306, 1.72], [1.427, 4.527, 4.019], [7.078, 1.331, 3.386], [2.577, 4.804, 6.609], [1.821, 0.022, 3.59], [7.54, 2.962, 6.387], [5.892, 3.089, 8.875], [3.267, 9.667, 8.384], [4.062, 4.557, 9.926], [10.495, 9.471, 6.31], [4.887, 10.358, 5.408], [1.432, 2.223, 5.707], [9.661, 6.247, 2.402], [10.499, 1.08, 1.203], [4.358, 4.511, 1.802], [2.614, 7.249, 4.066], [9.823, 3.784, 1.424], [6.702, 8.317, 9.141], [5.073, 2.065, 0.919], [8.888, 3.239, 4.155], [7.908, 1.231, 0.876], [9.73, 1.379, 6.413], [2.516, 0.308, 0.647], [4.888, 5.412, 7.408], [4.258, 7.504, 10.063], [1.804, 5.911, 9.555], [1.364, 8.703, 9.704], [10.205, 4.255, 7.112], [3.554, 2.267, 3.397], [5.275, 9.99, 0.153], [5.712, 0.052, 8.009], [9.908, 5.685, 10.068], [4.036, 2.483, 6.364], [7.795, 5.221, 7.611], [4.689, 6.984, 1.87], [7.105, 5.556, 4.742], [4.32, 4.953, 4.588], [1.587, 5.689, 1.511]]}}, "structure_relaxed_by_dft": {"cubic_cell_side_angstrom": 10.569, "positions_angstrom": {"Al": [[3.62, 2.848, 1.735], [3.819, 8.115, 2.962]], "Hf": [[8.557, 4.628, 5.567], [8.78, 8.115, 2.474], [0.463, 2.418, 7.511], [9.519, 0.818, 10.007], [1.187, 10.044, 1.817], [6.24, 7.877, 0.513], [7.983, 3.318, 8.427], [0.583, 0.424, 5.135], [3.309, 5.988, 0.493], [5.761, 5.577, 3.203], [5.836, 3.962, 0.207], [2.865, 3.51, 4.85], [3.904, 3.704, 8.018], [8.975, 2.131, 2.344], [3.376, 9.256, 10.306], [0.879, 6.284, 3.402], [3.815, 6.535, 5.836], [8.071, 1.486, 5.174], [9.414, 7.932, 5.643], [7.539, 9.812, 8.03], [6.192, 8.792, 5.356], [1.021, 5.691, 7.647], [4.031, 0.513, 7.087], [6.377, 6.603, 8.059], [8.376, 5.415, 1.027], [0.673, 4.251, 0.103], [1.434, 9.062, 7.678], [10.122, 7.756, 9.941], [6.13, 0.358, 1.875]], "Mg": [[5.524, 1.196, 9.572], [2.17, 1.684, 9.882], [3.68, 0.404, 4.003]], "O": [[8.373, 7.459, 0.373], [9.226, 9.517, 9.229], [2.25, 10.383, 6.25], [7.112, 6.779, 2.196], [4.673, 9.781, 2.829], [7.919, 8.382, 4.31], [3.758, 1.721, 8.802], [7.515, 10.34, 6.041], [10.445, 8.26, 3.835], [2.574, 8.474, 1.616], [6.378, 5.941, 10.205], [5.149, 7.792, 6.776], [2.167, 3.04, 0.773], [10.116, 6.081, 5.35], [7.667, 7.958, 6.838], [0.745, 0.743, 8.746], [6.9, 4.249, 2.035], [9.908, 2.779, 9.359], [9.625, 0.76, 3.793], [1.802, 3.484, 8.648], [10.252, 8.863, 1.194], [10.405, 7.401, 7.877], [5.066, 7.488, 4.256], [2.193, 7.32, 6.9], [7.802, 3.886, 10.305], [7.941, 1.187, 8.747], [7.232, 9.302, 1.74], [1.425, 4.514, 3.988], [7.062, 1.346, 3.379], [2.565, 4.814, 6.566], [1.815, 0.021, 3.584], [7.545, 2.972, 6.397], [5.929, 3.096, 8.845], [3.269, 9.656, 8.37], [4.062, 4.549, 9.879], [10.461, 9.473, 6.322], [4.889, 10.346, 5.399], [1.424, 2.224, 5.684], [9.607, 6.229, 2.467], [10.484, 1.081, 1.228], [4.335, 4.507, 1.77], [2.609, 7.237, 4.053], [9.794, 3.78, 1.448], [6.714, 8.323, 9.145], [5.071, 2.061, 0.906], [8.871, 3.24, 4.154], [7.89, 1.221, 0.859], [9.717, 1.372, 6.403], [2.525, 0.323, 0.628], [4.88, 5.408, 7.371], [4.25, 7.476, 10.038], [1.766, 5.861, 9.495], [1.374, 8.688, 9.714], [10.114, 4.204, 7.176], [3.543, 2.26, 3.374], [5.277, 9.979, 0.152], [5.744, 0.063, 8.002], [9.879, 5.68, 10.099], [4.02, 2.471, 6.336], [7.761, 5.243, 7.605], [4.664, 6.966, 1.853], [7.096, 5.562, 4.723], [4.305, 4.952, 4.566], [1.536, 5.703, 1.485]]}}, "run_times": ["melt and quench on the learned potential PET-MAD-S 1.6 (with VASP's single points, to correct its pressure), 6 runs (98 to 101 atoms): 2,801 to 7,864 s each on 4 vCPUs (AMD EPYC, Intel Xeon).", "r²SCAN+rVV10 relaxation in VASP, 6 runs (98 to 101 atoms): 353 to 877 s each on 16 vCPUs (AMD EPYC, Intel Xeon).", "r²SCAN response to a field in VASP, 4 runs (98 to 101 atoms): 1,023 to 2,465 s each on 16 vCPUs (AMD EPYC, Intel Xeon).", "r²SCAN+rVV10 force constants in VASP, 4 runs (98 to 101 atoms): 613 to 880 s each on 16 vCPUs (AMD EPYC, Intel Xeon).", "r²SCAN+rVV10 elastic constants in VASP, 6 runs (98 to 101 atoms): 1,000 to 1,740 s each on 16 vCPUs (AMD EPYC, Intel Xeon).", "HSE06 levels in VASP, 4 runs (98 to 101 atoms): 261 to 332 s each on 16 vCPUs (AMD EPYC, Intel Xeon).", "r²SCAN optical spectrum in VASP, 4 runs (98 to 101 atoms): 524 to 811 s each on 16 vCPUs (AMD EPYC, Intel Xeon)."]}